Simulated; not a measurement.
{"formula": "Sr3Ga8Ti3O20", "space_group": "P-1", "property": "band gap", "method": {"name": "HSE06, without phonons or spin–orbit coupling", "program": "dft", "known_error": "In our tests on seven magnetic oxides of Ti or V, HSE06's gap was 0.9 to 2.2 eV wider than the measured one."}, "notes": ["Whether the gap is direct is judged in the zone of the magnetic cell, which is twice as large as the crystal's primitive cell and folds its bands.", "HSE06 can hold up moments and open a false gap in a compound that is really a metal, as many with one d electron or a mixed valence are.", "The remaining notes are on the crystal's structure and ground state.", "The crystal's structure is within 0.1 Å of space group C2/m.", "r²SCAN+U can choose the wrong magnetic order, or give one to a crystal that really has none.", "A U can give moments to a compound with one d electron that really has none, as it does the metal SrVO₃, and VO₂, whose ions really pair.", "With a U, an order of the d orbitals can distort a crystal far more than it really does."], "caution": "The crystal's structure or ground state is in some doubt; see the notes after the results.", "values": {"band_gap_eV": 1.62, "gap_type": "indirect, but nearly direct", "least_direct_gap_eV": 1.63, "sizes_of_the_largest_moments_within_atomic_spheres_μB": {"Ti": 0.67}}, "structure": {"cell": {"a": 5.132, "b": 9.773, "c": 9.831, "alpha": 73.65, "beta": 75.32, "gamma": 75.4}, "sites": [["Sr", "1a", 0, 0, 0], ["Sr", "2i", 0.2877, 0.7211, 0.7243], ["Ga", "2i", 0.1679, 0.5766, 0.1409], ["Ga", "2i", 0.1693, 0.1404, 0.5759], ["Ga", "2i", 0.3437, 0.0118, 0.2788], ["Ga", "2i", 0.3481, 0.2786, 0.0101], ["Ti", "1g", 0, 0.5, 0.5], ["Ti", "2i", 0.4932, 0.3651, 0.6353], ["O", "2i", 0.01, 0.7164, 0.997], ["O", "2i", 0.0144, 0.9956, 0.7155], ["O", "2i", 0.0954, 0.6943, 0.4563], ["O", "2i", 0.0985, 0.4612, 0.6951], ["O", "2i", 0.3543, 0.1245, 0.3956], ["O", "2i", 0.3554, 0.3958, 0.1235], ["O", "2i", 0.3893, 0.4371, 0.4297], ["O", "2i", 0.4211, 0.67, 0.1654], ["O", "2i", 0.4307, 0.1658, 0.6644], ["O", "2i", 0.4969, 0.9062, 0.9045]], "relaxed_in": "r²SCAN+U (U = 1.4 eV on Ti)", "starting_structure": "a calculated one from the Materials Project"}, "ground_state": {"method": "r²SCAN+U", "program": "dft", "energy_above_hull_meV_per_atom": 48, "band_gap_eV": 0.83, "magnetic_order": "antiferromagnetic", "kind_of_order_is_decided_in_this_method": false}, "notes_on_the_results": {"notes": ["The remaining notes are on the crystal's structure and ground state.", "The crystal's relaxation began in space group C2/m with 34 atoms in the primitive cell, and didn't keep that symmetry.", "Against the structure on which the magnetic orders were first compared, the lowest one's relaxation strains the crystal by up to 1.2% and shifts atoms by up to 0.11 Å."]}, "run_times": {"this_property": ["HSE06 single point with band energies (68 atoms, 8 k-points, bands at 3 k-points, spin-polarised): 2.9 min on 32 vCPUs (AMD EPYC)."]}}